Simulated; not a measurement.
{"formula": "LuNiO3", "space_group": "P2_1/c", "property": "orbital make-up of the electronic states", "method": {"name": "r²SCAN+U (U = 2.4 eV on Ni), with Löwdin's projections of the states", "program": "our DFT code", "known_error": "In our tests on eleven compounds of Cr to Ni, VASP's U, which acts on other orbitals than our DFT code's, gave the d states 1 to 9 points more of the valence edge, in one made the lowest empty state another band's, and moved the d states' centre up by up to 0.4 eV and the anion's p down by up to 0.6 in the five where those were compared, while another choice of orbitals often changes a share by 10 to 60% of itself."}, "notes": ["Our DFT code projects the states on free atoms' orbitals, made orthogonal by Löwdin's method, and our own script averages over energy, so counts and shares are approximate.", "A shell's centre is the mean energy of the middle 80% of its filled states, over all its element's atoms, and its marks are the means around their 10% and 90% points. Its count includes its share of the bonds, so a formally empty shell has one too.", "What a shell has below the lowest energy that is counted, as in the 2s bands of N, O and F, is left out, so its count can be short.", "Energies are from the valence-band top, and states are counted down to −12 eV. A shell may have gaps between its marks, so its centre is a mean and needn't be a level. Weight in a distant band can pull a mark far out, and the centre too.", "The U lowers the filled states of the shell that it acts on and raises the empty ones, so these figures depend on its size.", "The shares of the highest filled and the lowest empty state are means over any states that are degenerate with them. Those within 0.3 eV can differ, since a flatter band nearby can outweigh that state.", "The rest of the states lies in shells that aren't named, such as most elements' outer s, or in no orbital, as between the atoms. Most metals' empty p shells aren't projected on, so their neighbours' counts and shares take in part of that weight.", "The d shell of Lu is wide enough to take in part of the neighbours' states, so its weight in the filled states can be too high.", "r²SCAN puts Lu's filled 4f levels too high, so their centre is too shallow.", "These states are calculated without spin–orbit coupling, which would split Lu 4f.", "The remaining notes are on the crystal's structure and ground state.", "The measured crystal that matches it was made under high pressure, and may be only metastable at normal pressure.", "In our tests on oxides of divalent Mn or Ni, the gap in r²SCAN with a U was mostly too narrow, by up to 1.8 eV.", "r²SCAN+U can choose the wrong magnetic order, or give one to a crystal that really has none."], "caution": "The crystal's structure or ground state is in some doubt; see the notes after the results.", "structure": {"cell": {"a": 5.107, "b": 5.483, "c": 8.932, "beta": 124.67}, "sites": [["Lu", "4e", 0.2272, 0.0776, 0.7494], ["Ni", "2a", 0, 0, 0], ["Ni", "2d", 0.5, 0, 0.5], ["O", "4e", 0.143, 0.187, 0.4458], ["O", "4e", 0.2604, 0.7028, 0.4422], ["O", "4e", 0.3696, 0.0373, 0.2567]], "relaxed_in": "r²SCAN+U (U = 2.4 eV on Ni)", "starting_structure": "a measured one from the Crystallography Open Database"}, "values": {"filled_shells": {"Lu 5d": {"electrons_per_atom": 1.2, "centre_eV": -3.62, "lower_mark_eV": -5.9, "upper_mark_eV": -1.4}, "Lu 4f": {"electrons_per_atom": 14.0, "centre_eV": -2.34, "lower_mark_eV": -2.8, "upper_mark_eV": -1.8}, "Ni 3d": {"electrons_per_atom": 8.1, "centre_eV": -3.66, "lower_mark_eV": -5.8, "upper_mark_eV": -1.3}, "O 2p": {"electrons_per_atom": 5.0, "centre_eV": -3.05, "lower_mark_eV": -5.7, "upper_mark_eV": -0.9}}, "shares_within_0.3_eV_of_the_valence_band_top_percent": {"O 2p": 69, "Ni 3d": 24, "Lu 5d": 2, "Lu 4f": 2, "the rest": 3}, "shares_within_0.3_eV_of_the_conduction_band_bottom_percent": {"O 2p": 55, "Ni 3d": 36, "Lu 5d": 3, "Lu 4f": 1, "the rest": 5}, "shares_of_the_highest_filled_state_percent": {"O 2p": 70, "Ni 3d": 25, "Lu 5d": 2, "Lu 4f": 1, "the rest": 3}, "shares_of_the_lowest_empty_state_percent": {"O 2p": 54, "Ni 3d": 36, "Lu 5d": 3, "the rest": 7}, "other_spins_edge_below_the_valence_band_top_eV": 0.68, "other_spins_edge_above_the_conduction_band_bottom_eV": 1.32, "top_and_bottom_have_opposite_spins": false}, "ground_state": {"method": "r²SCAN+U", "program": "our DFT code", "energy_above_hull_meV_per_atom": 0, "magnetic_order": "ferromagnetic"}, "notes_on_the_results": {"notes": ["The remaining notes are on the crystal's structure and ground state.", "The electrons with a U may settle in several states, and this is the lowest that a search found in this cell."]}, "run_times": {"this_property": ["Our DFT code, r²SCAN+U single point with density of states (20 atoms, 144 k-points, 880-point k-mesh for the density of states, spin-polarised): 1.8 min on 16 vCPUs (AMD EPYC)."]}}